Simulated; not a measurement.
{"formula": "TmCo3B2", "space_group": "P6/mmm", "property": "surface energy and work function", "of": {"face": "(1 1 -2 0)", "terminations": ["TmCoB2, with 2 Co at 1.25 Å beneath it as cut", "2 Co, with TmCoB2 at 1.25 Å beneath it as cut"]}, "method": {"name": "r²SCAN on a slab", "program": "our DFT code", "known_error": "In our r²SCAN tests on four faces of Fe and Ni, work functions were 0.25 to 1.0 eV too low, and Fe's mean surface energy matched measurement; other magnets' are untested."}, "notes": ["The slab was started in the crystal's magnetic order, and no other was tried at the face.", "The surface stress is rough: in our test on one face of a metal, it went from 0.8 to 1.9 N/m with the mesh and the thickness.", "The moments are sizes, for each element's outermost atoms, however deep those lie. Each is within a sphere whose radius is about 0.4 of its atom's shortest bond, so a change in that bond at the face changes the value by that alone.", "The cut breaks 31.7 Tm–Co (2.89 Å), 15.8 Co–B (2.05 Å), 15.8 Co–Co (2.49 Å) and 15.8 Tm–B (2.88 Å) bonds per nm², for the two new faces together.", "The slab's two sides differ, so its energy and stress are their means, and any pair of numbers is in the order of the terminations.", "The slab is bare and stoichiometric. A learned potential (PET-OMat) chose its cut and starting positions, from which r²SCAN relaxed it, with its middle held. A reconstruction may have been missed, and no other thickness was tried.", "The remaining notes are on the crystal's structure and ground state.", "Tm is calculated as trivalent, with its 4f electrons held in the core, so their moment and levels are left out. Its PAW file is pslibrary's, regenerated with an added f projector that was set by agreement with VASP.", "r²SCAN puts the magnetic metals Cr, Fe and Co too low in energy beside many of their compounds, so one that has been made can seem unstable, most of all where that element is among its competing phases.", "r²SCAN can give a metal moments that are too large, or that the real one lacks, and can choose the wrong order."], "structure": {"cell": {"a": 4.984, "c": 2.927}, "sites": [["Tm", "1a", 0, 0, 0], ["Co", "3g", 0.5, 0, 0.5], ["B", "2c", "1/3", "2/3", 0]], "relaxed_in": "r²SCAN", "starting_structure": "a measured one from the Crystallography Open Database", "slab": {"atoms": 60, "thickness_A": 12.5, "surface_cell": {"a": 5.85, "b": 8.63, "gamma": 90.0}}}, "values": {"mean_surface_energy_J_per_m2": 2.9, "work_function_eV": [3.33, 4.22], "mean_tensile_surface_stress_averaged_over_directions_N_per_m": -1.9, "outer_atoms_move_out_from_slab_middle_A": [{"B": {"least": -0.59, "greatest": -0.27}, "Tm": -0.23, "Co": -0.18}, {"Co": -0.03}], "moment_within_spheres_of_topmost_atoms_μB": [{"Co": 0.87}, {"Co": 1.39}], "their_moment_within_spheres_in_the_crystal_μB": [{"Co": 0.58}, {"Co": 0.46}]}, "ground_state": {"method": "r²SCAN", "program": "our DFT code", "energy_above_hull_meV_per_atom": 8, "magnetic_order_without_4f_moments": "ferrimagnetic", "kind_of_order_is_decided_in_this_method": false}, "notes_on_the_results": {"notes": ["Relaxing forms new B–B bonds of 1.82 Å, and doubles the face's cell.", "Another cut of this face gives 2.81 J/m²."]}, "run_times": {"this_property": ["The learned potential PET-OMat, first guess at the structure, which DFT may not use (6 atoms): 8 s on 4 vCPUs (Intel Xeon).", "The learned potential PET-OMat, screening and relaxations of candidate slabs, 3 runs (at most 96 atoms): from 50 s (1 face) to 3.9 min (11 faces) on 16 vCPUs (AMD EPYC), summing to 5.7 min.", "Our DFT code, r²SCAN relaxation in a fixed cell, 5 runs (spin-polarised, cell with vacuum): from 73 s (24 atoms, 64 k-points, 5 steps) to 6.0 min (60 atoms, 35 k-points, 8 steps) on 16 vCPUs (AMD EPYC), summing to 18 min.", "Our DFT code, r²SCAN single point, 10 runs (spin-polarised): from 14 s (6 atoms, 2,783 k-points) to 6.2 min (60 atoms, 60 k-points, cell with vacuum) on 16 vCPUs (AMD EPYC), summing to 22 min.", "Together these used 12 vCPU-hours.", "These runs were for 5 cuts of its faces together."]}}